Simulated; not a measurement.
{"formula": "Cs3Ba(AsO4)2", "space_group": "C2/m", "property": "effective masses", "method": {"name": "r²SCAN without spin–orbit coupling or phonons, as the bare bands' conductivity masses, averaged over each edge's carriers at 300 K", "program": "The DFT code and BoltzTraP2 26.3.1"}, "notes": ["A carrier's mass is the harmonic mean over directions.", "The distance to the next band is the least at one k-point, among the states within 0.1 eV of the edge.", "A density-of-states mass is that of one band with both spins which would hold as many carriers.", "The moments are held in their order, which a real crystal may have lost at 300 K. Another order, even of nearly the same energy, can halve or double a heavy mass.", "Coordinates of k are in the reciprocal axes of the conventional cell.", "The remaining notes are on the crystal's structure and ground state.", "Where the moments lie on non-metals, the gap in r²SCAN can be far narrower than a hybrid functional's.", "r²SCAN can choose the wrong magnetic order, or give one to a crystal that really has none."], "caution": "Some of these results are doubtful; see the notes after them.", "structure": {"cell": {"a": 11.137, "b": 6.405, "c": 8.202, "beta": 98.84}, "sites": [["Cs", "2a", 0, 0, 0], ["Cs", "4i", 0.3226, 0, 0.3038], ["Ba", "2c", 0, 0, 0.5], ["As", "4i", 0.3569, 0, 0.7611], ["O", "4i", 0.2034, 0, 0.7229], ["O", "4i", 0.394, 0, 0.9731], ["O", "8j", 0.0872, 0.2842, 0.319]], "relaxed_in": "r²SCAN", "starting_structure": "a calculated one from the Alexandria database"}, "values": {"electron_mass_mₑ": 4.4, "electron_masses_by_direction_mₑ": {"at 3° from [101]": 1.6, "along b": 34, "at 20° from [10−1]": 36}, "electron_density_of_states_mass_mₑ": 5.2, "effective_density_of_conduction_states_at_300_K_per_cm3": 2.9e+20, "conduction_bottom_at": "zone-boundary point k = (1, 0, −0.5)", "distance_to_the_next_conduction_band_of_its_spin_eV": 3.77, "distance_to_the_conduction_bottom_of_the_other_spin_eV": 3.54, "hole_mass_mₑ": 13, "hole_masses_by_direction_mₑ": {"at 6° from the normal to the bc plane": 7.8, "at 6° from c": 19, "along b": 21}, "hole_density_of_states_mass_mₑ": 11, "effective_density_of_valence_states_at_300_K_per_cm3": 9.7e+20, "valence_top_at": "Γ", "distance_to_the_next_valence_band_of_its_spin_eV": 0.0, "distance_to_the_valence_top_of_the_other_spin_eV": 0.08}, "ground_state": {"method": "r²SCAN", "program": "dft", "energy_above_hull_meV_per_atom": 61, "magnetic_order": "ferromagnetic", "kind_of_order_is_decided_in_this_method": false}, "notes_on_the_results": {"notes": ["HSE06 puts the valence top at zone-boundary point k = (0, 0, 0.5), so the holes' masses may differ from these.", "The gap of these bands, 1.44 eV, is well under HSE06's, 2.43, so their edges may be other states than the real ones, or have other shapes.", "The remaining notes are on the crystal's structure and ground state.", "The crystal's relaxation began in space group P-3m1 with 14 atoms in the primitive cell, and didn't keep that symmetry.", "The magnetic order is undecided, since the lowest states are too close to rank with confidence.", "The gap depends on the order: in r²SCAN and on the same k-points, another state, with opposed spins and no net moment, has a gap that is 0.08 eV wider."], "on_the_method": {"known_error": "We have no test on magnets or on bands as narrow as its electrons' and holes', whose masses depend strongly on the functional, and whose real carriers often hop as small polarons."}}, "run_times": {"this_property": ["r²SCAN single point with band energies, 6 runs (14 atoms, 144 k-points, spin-polarised): from 18 s (bands at 1 k-point) to 76 s (bands at 320 k-points) on 16 vCPUs (Intel Xeon), summing to 4.9 min.", "BoltzTraP2, band interpolation and Boltzmann transport (14 atoms, 13 bands, 592 irreducible k-points): 9 s on 4 vCPUs (AMD EPYC).", "Together these used 78 vCPU-minutes."]}}